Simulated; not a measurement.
{"formula": "NaTl2MnBr6", "space_group": "P-1", "property": "effective masses", "method": {"name": "r²SCAN+U+rVV10 without spin–orbit coupling or phonons, as the bare bands' conductivity masses, averaged over each edge's carriers at 300 K", "program": "The DFT code and BoltzTraP2 26.3.1"}, "notes": ["A carrier's mass is the harmonic mean over directions.", "The distance to the next band is the least at one k-point, among the states within 0.1 eV of the edge.", "A density-of-states mass is that of one band with both spins which would hold as many carriers.", "The moments are held in their order, which a real crystal may have lost at 300 K. Another order, even of nearly the same energy, can halve or double a heavy mass.", "These masses can depend strongly on the U, and with the same U two codes differed by a quarter in one of our tests. Real carriers in such a crystal may hop as small polarons, which are left out.", "Coordinates of k are in the reciprocal axes of the conventional cell.", "The remaining notes are on the crystal's structure and ground state.", "In our tests on five chlorides and bromides, the gap in r²SCAN with a U was up to 1.5 eV too narrow.", "r²SCAN+U+rVV10 can choose the wrong magnetic order, or give one to a crystal that really has none."], "caution": "Some of these results are doubtful; see the notes after them.", "structure": {"cell": {"a": 7.089, "b": 7.498, "c": 7.554, "alpha": 59.94, "beta": 63.05, "gamma": 63.8}, "sites": [["Na", "1a", 0, 0, 0], ["Tl", "2i", 0.2502, 0.2253, 0.2734], ["Mn", "1h", 0.5, 0.5, 0.5], ["Br", "2i", 0.1857, 0.3464, 0.6809], ["Br", "2i", 0.2596, 0.7897, 0.7026], ["Br", "2i", 0.3486, 0.761, 0.193]], "relaxed_in": "r²SCAN+U+rVV10 (U = 1.7 eV on Mn)", "starting_structure": "a calculated one from the Alexandria database"}, "values": {"electron_mass_mₑ": 3.0, "electron_masses_by_direction_mₑ": {"at 6° from a": 1.7, "at 19° from [1−1−1]": 3.8, "at 16° from the normal to the ac plane": 6.8}, "electron_density_of_states_mass_mₑ": 2.9, "effective_density_of_conduction_states_at_300_K_per_cm3": 1.3e+20, "conduction_bottom_at": "near k = (0.5, 0.24, −0.19)", "distance_to_the_next_conduction_band_of_its_spin_eV": 3.55, "distance_to_the_conduction_bottom_of_the_other_spin_eV": 2.81, "hole_mass_mₑ": 2.3, "hole_masses_by_direction_mₑ": {"at 6° from [1−1−1]": 1.5, "at 15° from a": 2.9, "at 16° from [01−1]": 3.6}, "hole_density_of_states_mass_mₑ": 4.1, "effective_density_of_valence_states_at_300_K_per_cm3": 2.1e+20, "valence_top_at": "Γ", "distance_to_the_next_valence_band_of_its_spin_eV": 0.01, "distance_to_the_valence_top_of_the_other_spin_eV": 0.07}, "ground_state": {"method": "r²SCAN+U+rVV10", "program": "dft", "energy_above_hull_meV_per_atom": 76, "magnetic_order": "ferromagnetic"}, "notes_on_the_results": {"notes": ["HSE06 puts the valence top near k = (0.44, 0.2, 0.46), so the holes' masses may differ from these.", "The gap of these bands, 0.35 eV, is well under HSE06's, 1.00, but HSE06 can overstate the gaps of such compounds, so either may be the nearer.", "The real crystal may be a metal, without these band edges."], "on_the_method": {"known_error": "We have no test on magnets or on bands as narrow as its electrons', whose masses depend strongly on the functional and the U, and whose real carriers often hop as small polarons."}}, "run_times": {"this_property": ["r²SCAN+U+rVV10 single point with band energies, 6 runs (10 atoms, 144 k-points, spin-polarised): from 20 s (bands at 106 k-points) to 71 s (bands at 320 k-points) on 16 vCPUs (Intel Xeon), summing to 3.5 min.", "BoltzTraP2, band interpolation and Boltzmann transport (10 atoms, 8 bands, 637 irreducible k-points): 9 s on 4 vCPUs (Intel Xeon).", "Together these used 56 vCPU-minutes."]}}